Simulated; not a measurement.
{"formula": "Ti6TaRh5", "space_group": "Immm", "property": "Bader charges", "method": {"name": "r²SCAN, with Bader's analysis of the density", "program": "our DFT code", "known_error": "In our tests on over 100 crystals, our DFT code's and VASP's mean charges of an element differed by 0.01 e in the median, and by about 0.3 e at most, in perchlorates, where our DFT code's match a calculation with all the electrons."}, "notes": ["Sites are numbered by element in the order of the structure's list, and are given only where an element's atoms differ by 0.05 e or more.", "A Bader charge is not an oxidation state: in a salt it's usually smaller, and in an alloy it also counts how the atoms share the space.", "Our own script averages the atoms' charges, and gives any maximum of the density on a bond between two like atoms of a non-metal or metalloid to those atoms.", "Electrons between the atoms, as in an electride, count as an atom's unless the density has a maximum there.", "The values leave out spin–orbit coupling."], "structure": {"cell": {"a": 4.34, "b": 6.376, "c": 13.016}, "sites": [["Ti", "4g", 0, 0.2504, 0], ["Ti", "8l", 0, 0.2507, 0.333], ["Ta", "2b", 0, 0.5, 0.5], ["Rh", "2c", 0.5, 0.5, 0], ["Rh", "4i", 0, 0, 0.1712], ["Rh", "4j", 0.5, 0, 0.3341]], "relaxed_in": "r²SCAN", "starting_structure": "a calculated one from the Alexandria database"}, "values": {"mean_charges_e": {"Ti": 1.35, "Ta": -0.55, "Rh": -1.51}, "charges_of_unlike_sites_e": {"Ti1": 1.31, "Ti2": 1.38, "Rh1": -1.55, "Rh2": -1.58, "Rh3": -1.43}, "mean_basin_volumes_Å3": {"Ti": 9.8, "Ta": 19.4, "Rh": 20.4}}, "ground_state": {"method": "r²SCAN", "program": "our DFT code", "energy_above_hull_meV_per_atom": 18, "magnetic_order": "none"}, "run_times": {"this_property": ["Our DFT code, r²SCAN single point with Bader charges (12 atoms, 480 k-points): 53 s on 4 vCPUs (AMD EPYC)."]}}